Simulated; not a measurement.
{"formula": "Li3Cd2RhO6", "space_group": "C2/m", "property": "Bader charges", "method": {"name": "r²SCAN, with Bader's analysis of the density", "program": "our DFT code", "known_error": "In our tests on over 100 crystals, our DFT code's and VASP's mean charges of an element differed by 0.01 e in the median, and by about 0.3 e at most, in perchlorates, where our DFT code's match a calculation with all the electrons."}, "notes": ["A Bader charge is not an oxidation state: in a salt it's usually smaller, and in an alloy it also counts how the atoms share the space.", "Our own script averages the atoms' charges, and gives any maximum of the density on a bond between two like atoms of a non-metal or metalloid to those atoms.", "Electrons between the atoms, as in an electride, count as an atom's unless the density has a maximum there.", "The remaining notes are on the crystal's structure and ground state.", "Without a U, r²SCAN can turn an insulating oxide or halide with moments into a metal.", "r²SCAN can give a metal moments that are too large, or that the real one lacks, and can choose the wrong order."], "caution": "The crystal's structure or ground state is in some doubt; see the notes after the results.", "structure": {"cell": {"a": 5.453, "b": 9.84, "c": 5.123, "beta": 109.02}, "sites": [["Li", "2a", 0, 0, 0], ["Li", "4g", 0, 0.3689, 0], ["Cd", "4h", 0, 0.1712, 0.5], ["Rh", "2d", 0, 0.5, 0.5], ["O", "4i", 0.273, 0, 0.7326], ["O", "8j", 0.2159, 0.359, 0.7417]], "relaxed_in": "r²SCAN", "starting_structure": "a calculated one from the Alexandria database"}, "values": {"mean_charges_e": {"Li": 0.91, "Cd": 1.26, "Rh": 1.76, "O": -1.16}, "mean_basin_volumes_Å3": {"Li": 3.2, "Cd": 14.2, "Rh": 10.1, "O": 13.6}}, "ground_state": {"method": "r²SCAN", "program": "our DFT code", "energy_above_hull_meV_per_atom": 74, "magnetic_order": "antiferromagnetic", "kind_of_order_is_decided_in_this_method": false}, "notes_on_the_results": {"notes": ["The remaining notes are on the crystal's structure and ground state.", "The magnetic order is undecided, since the lowest states are too close to rank with confidence.", "The ground state leaves out spin–orbit coupling, which is strong on Rh, and can change or remove the moments, and with them the order and any gap."]}, "run_times": {"this_property": ["Our DFT code, r²SCAN single point with Bader charges (24 atoms, 405 k-points, spin-polarised): 1.7 min on 16 vCPUs (Intel Xeon)."]}}